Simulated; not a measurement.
{"formula": "YZnGe", "space_group": "P-6m2", "property": "plasma frequency and Fermi velocity", "method": {"name": "r²SCAN", "program": "The DFT code and BoltzTraP2 26.3.1", "known_error": "In our tests on 28 metals, its plasma frequencies missed the measured ones by 13% in the median and were mostly too high, most of all in the magnets Fe and FeSn, at 1.7 and 2.6 times the measured."}, "notes": ["BoltzTraP2 interpolated the bands from 270 irreducible k-points. The sums over the Fermi surface are at 300 K, without spin–orbit coupling. The plasma frequency is Drude's, unscreened. All electrons are taken to have one mean free path λ, which isn't calculated. Correlations that make electrons heavier are left out."], "caution": "The crystal's structure or ground state is in some doubt; see the notes after the results.", "values": {"plasma_frequency_eV": 4.36, "rms_fermi_velocity_1e5_m_per_s": 6.13, "resistivity_times_mean_free_path_1e-16_ohm_m2": 16.4, "lowest_plasma_frequency_eV": 3.93, "highest_plasma_frequency_eV": 4.56, "resistivity_times_mean_free_path_along_best_axis_1e-16_ohm_m2": 15.6, "resistivity_times_mean_free_path_along_worst_axis_1e-16_ohm_m2": 18.1}, "structure": {"cell": {"a": 4.143, "c": 4.085}, "sites": [["Y", "1a", 0, 0, 0], ["Zn", "1d", "1/3", "2/3", 0.5], ["Ge", "1f", "2/3", "1/3", 0.5]], "relaxed_in": "r²SCAN", "starting_structure": "a calculated one from the Alexandria database"}, "ground_state": {"method": "r²SCAN", "program": "dft", "energy_above_hull_meV_per_atom": 25, "magnetic_order": "none"}, "notes_on_the_results": {"notes": ["The plasma frequency is 4.56 eV in the ab plane and 3.93 along c, with a root mean square of 4.36. On their own k-mesh, these sums have 0.39 states per eV and atom at the Fermi level.", "The resistivity times λ is 15.6 × 10⁻¹⁶ Ω m² in the ab plane and 18.1 along c, with a harmonic mean of 16.4.", "The remaining notes are on the crystal's structure and ground state.", "The crystal lies 25 meV per atom above another structure of this formula, one from the Materials Project in space group P6_3/mmc."]}, "run_times": {"this_property": ["r²SCAN single point with band energies, 3 runs (3 atoms, 10×10×10 k-mesh): from 7 s (bands at 112 k-points) to 10 s (bands at 320 k-points) on 4 vCPUs (AMD EPYC), summing to 25 s.", "BoltzTraP2, band interpolation and Boltzmann transport, 2 runs (3 atoms, 3 bands): 6 s (112 irreducible k-points) and 8 s (270 irreducible k-points) on 4 vCPUs (AMD EPYC).", "Together these used 2.6 vCPU-minutes."]}}